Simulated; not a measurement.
{"formula": "MnTi2S6", "space_group": "P-3m1", "property": "electric field gradients and quadrupole couplings", "method": {"name": "r²SCAN+rVV10", "program": "dft", "known_error": "In our tests on 74 crystals, none a known magnet or with a U, 83 quadrupole couplings lay typically 10% from the measured ones, but small ones can be far off, and in four salts with nearly degenerate d orbitals Fe's Mössbauer splittings were mostly 1.6 to 3 times too large."}, "notes": ["The gradients are for atoms at rest. Vzz is the tensor's principal value of largest size. A coupling is the size of eQVzz/h, for the isotope's tabulated quadrupole moment Q (Stone, IAEA, INDC(NDS)-0833, 2021). A site's number counts its element's sites in the structure's order.", "The gradients are those of the magnetic state, whose order, uneven filling of the orbitals or slight distortion can give a site a gradient or an asymmetry that the structure's symmetry forbids. Where it makes a site's atoms differ, the largest is given. An NQR line leaves out the hyperfine field of that order, which would split it.", "The remaining notes are on the crystal's structure and ground state.", "r²SCAN+rVV10 can choose the wrong magnetic order, or give one to a crystal that really has none."], "caution": "The crystal's structure or ground state is in some doubt; see the notes after the results.", "values": {"sites": {"Mn": {"Vzz_1e21_V_per_m2": 0.39, "asymmetry": 0.0, "Vzz_axis": "along c", "isotope": "55Mn", "quadrupole_coupling_size_MHz": 3.14, "highest_NQR_line_MHz": 0.943}, "Ti": {"Vzz_1e21_V_per_m2": -1.85, "asymmetry": 0.0, "isotope": "49Ti", "quadrupole_coupling_size_MHz": 11.0, "highest_NQR_line_MHz": 2.37}, "S1": {"Vzz_1e21_V_per_m2": -2.17, "asymmetry": 0.0, "isotope": "33S", "quadrupole_coupling_size_MHz": 3.64, "highest_NQR_line_MHz": 1.82}, "S2": {"Vzz_1e21_V_per_m2": -1.18, "asymmetry": 0.0, "isotope": "33S", "quadrupole_coupling_size_MHz": 1.97, "highest_NQR_line_MHz": 0.987}, "S3": {"Vzz_1e21_V_per_m2": -1.12, "asymmetry": 0.0, "isotope": "33S", "quadrupole_coupling_size_MHz": 1.88, "highest_NQR_line_MHz": 0.942}}}, "structure": {"cell": {"a": 3.395, "c": 17.052}, "sites": [["Mn", "1a", 0, 0, 0], ["Ti", "2c", 0, 0, 0.3312], ["S", "2d", "1/3", "2/3", 0.0756], ["S", "2d", "1/3", "2/3", 0.414], ["S", "2d", "1/3", "2/3", 0.7516]], "relaxed_in": "r²SCAN+rVV10", "starting_structure": "a calculated one, made by putting other elements into a structure from the Materials Project or the Crystallography Open Database and relaxing it with the learned potential PET-OMat"}, "ground_state": {"method": "r²SCAN+rVV10", "program": "dft", "energy_above_hull_meV_per_atom": 1, "magnetic_order": "ferromagnetic", "kind_of_order_is_decided_in_this_method": false}, "notes_on_the_results": {"notes": ["By Löwdin's projections, Mn's d orbitals hold 5.39 electrons, and dxy + dx²−y² − (dxz + dyz)/2 − dz² is +0.02, with z along the axis of Vzz. These counts move charge from anions to cations, so they compare only between sites with like neighbours, and to about 0.03 electron. A positive imbalance makes Vzz more positive, but uneven p orbitals, which aren't counted, often outweigh it.", "The remaining notes are on the crystal's structure and ground state.", "The magnetic order is undecided, since the lowest states are too close to rank with confidence.", "Calculated moments can open a gap as narrow as this crystal's in one that is really a metal, as r²SCAN's do in TaSe₂, though a real gap may also be wider."]}, "run_times": {"this_property": ["r²SCAN+rVV10 single point with electric field gradients (9 atoms, 288 k-points, spin-polarised): 33 s on 4 vCPUs (AMD EPYC).", "r²SCAN+rVV10 single point (9 atoms, 288 k-points, spin-polarised): 32 s on 4 vCPUs (AMD EPYC).", "Together these used 4.3 vCPU-minutes."]}}